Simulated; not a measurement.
{"material": "amorphous Al₀.₇Mg₀.₃O₁.₃₅ on monolayer WSe₂", "family": "amorphous insulators on monolayer channels", "design": {"channel": "WSe2", "host": "Al", "guest": "Mg", "share": 0.3, "nitrogen": 0}, "what": "one cell of amorphous Al₀.₇Mg₀.₃O₁.₃₅", "formula": "Al38Mg16O73", "method": "Quenched from the melt with the learned potential PET-MAD, which also gave the vibrations, and relaxed with its cell in r²SCAN (our DFT code). The gap with vibrations is from one snapshot, so its difference from the gap at rest is noisy. A gap is at Γ. It passes over one filled level for every 20 anions, and up to as many empty ones that are spread over fewer than ten atoms. Our DFT code is version 0.2.0, and VASP is version 6.6.1, in our patched build r10. PET-MAD gives forces in two ways, as the gradient of its energy and by a quicker direct prediction, which needn't agree with it. This cell was quenched with the gradient, and the glasses in the method's own check against measurements with the direct forces. The optical permittivity is from r²SCAN in VASP.", "check_against_measurements": {"summary": "This method failed its check, against 20 barriers for holes by photoemission on MoS₂ and WS₂ of one or more layers. A change of insulator was 1.31 eV off (root mean square), where 0.5 was allowed and predicting no change gives 1.28. The values were 1.0 eV off, and the worst, one each of TiO₂ and ZnO, 2.5 eV. Three changes of channel on silica were 0.95 eV off, against 0.57. Six conduction edges by internal photoemission were from 0.4 eV too low to 1.4 eV too high. These figures are from before hydrogen was tethered to the anions in the melt. The channel's gap, which the barrier for electrons subtracts, is unchecked, as are the density, the permittivity and the bonds.", "properties": {}}, "caveats": ["By our own rule, a cell is partly crystallised if its cations' strongest Bragg peak is over half a perfect crystal's. Glassy ones have 0.15 to 0.4 of it, and some lie between.", "The hybrid's gaps of these glasses can miss those of real films by about 2 eV either way. Silica's is 9.9 eV against a measured 8.9 (Afanas'ev and Stesmans, 2000)."], "quench_ps": 13.8, "partly_crystallised": false, "density_g_cm3": 2.802, "optical_permittivity_zz": 2.64, "gap_ev": {"r2scan": 3.939, "hse06": 5.0, "dielectric_dependent_pbe0": 7.018, "dielectric_dependent_pbe0_with_vibrations": 6.96}, "cations": {"Al": {"anions_around": 4.158, "median_bond_angstrom": 1.779}, "Mg": {"anions_around": 4.75, "median_bond_angstrom": 2.043}}, "largest_force_left_ev_angstrom": 0.012, "structure_from_learned_potential": {"lattice_angstrom": [[11.504, 0.0, 0.0], [0.0, 11.504, 0.0], [0.0, 0.0, 11.504]], "sites_fractional": [["O", 0.8697, 0.2935, 0.9236], ["O", 0.0051, 0.9204, 0.0114], ["Al", 0.7579, 0.9526, 0.2804], ["O", 0.4142, 0.5364, 0.2148], ["O", 0.0819, 0.7837, 0.1721], ["Al", 0.0582, 0.2227, 0.4375], ["O", 0.2671, 0.6595, 0.3532], ["O", 0.069, 0.3455, 0.5212], ["O", 0.4014, 0.5518, 0.5808], ["Al", 0.5968, 0.7612, 0.3483], ["O", 0.2574, 0.8669, 0.3135], ["Al", 0.94, 0.2737, 0.0634], ["O", 0.7455, 0.6818, 0.6298], ["Al", 0.2225, 0.5152, 0.3941], ["O", 0.5736, 0.9406, 0.8489], ["Al", 0.9226, 0.3751, 0.7928], ["O", 0.8829, 0.6856, 0.2727], ["Al", 0.2299, 0.8765, 0.717], ["Al", 0.615, 0.4635, 0.0403], ["O", 0.4786, 0.762, 0.2307], ["Al", 0.5247, 0.7938, 0.8616], ["Al", 0.2456, 0.0927, 0.5528], ["Al", 0.1496, 0.7589, 0.3065], ["Al", 0.3577, 0.6517, 0.6832], ["O", 0.1345, 0.4801, 0.2725], ["O", 0.0009, 0.2592, 0.3045], ["Al", 0.4871, 0.218, 0.0823], ["Mg", 0.3769, 0.5003, 0.9095], ["O", 0.8895, 0.1328, 0.1099], ["Mg", 0.9772, 0.4944, 0.5384], ["Al", 0.5335, 0.0758, 0.2619], ["O", 0.5812, 0.3135, 0.0105], ["O", 0.6287, 0.616, 0.3593], ["O", 0.8659, 0.4124, 0.6476], ["O", 0.5447, 0.2218, 0.2248], ["O", 0.8707, 0.9081, 0.1833], ["O", 0.8671, 0.6924, 0.0293], ["O", 0.5316, 0.0213, 0.6266], ["Al", 0.8628, 0.026, 0.5254], ["Al", 0.6355, 0.6427, 0.7235], ["O", 0.3392, 0.2301, 0.0558], ["Mg", 0.8814, 0.5168, 0.9967], ["Mg", 0.2454, 0.5199, 0.142], ["O", 0.8969, 0.4729, 0.385], ["Al", 0.8712, 0.76, 0.6606], ["Al", 0.6335, 0.0152, 0.9705], ["O", 0.206, 0.2083, 0.8684], ["O", 0.5744, 0.084, 0.4098], ["O", 0.7224, 0.8369, 0.3693], ["O", 0.4007, 0.1327, 0.8006], ["O", 0.7582, 0.915, 0.9834], ["O", 0.3434, 0.0127, 0.4716], ["O", 0.7292, 0.4564, 0.942], ["Al", 0.0082, 0.892, 0.8578], ["Mg", 0.8868, 0.7798, 0.4155], ["O", 0.4253, 0.3686, 0.8193], ["O", 0.8468, 0.0364, 0.3704], ["O", 0.4973, 0.3055, 0.6032], ["O", 0.7218, 0.1303, 0.9329], ["Mg", 0.2778, 0.774, 0.9379], ["O", 0.6662, 0.2754, 0.7693], ["Mg", 0.7839, 0.5524, 0.283], ["O", 0.2612, 0.9361, 0.0293], ["Al", 0.3724, 0.7747, 0.3463], ["Al", 0.4343, 0.6609, 0.1046], ["Mg", 0.6177, 0.2599, 0.3819], ["O", 0.9733, 0.0292, 0.8166], ["Mg", 0.0899, 0.1359, 0.7575], ["Mg", 0.3222, 0.0886, 0.9507], ["O", 0.8902, 0.8008, 0.8102], ["Al", 0.9262, 0.7632, 0.1542], ["O", 0.1737, 0.1245, 0.4191], ["O", 0.9616, 0.1462, 0.5245], ["O", 0.4593, 0.788, 0.9994], ["O", 0.2442, 0.7537, 0.6206], ["O", 0.2557, 0.2255, 0.6247], ["O", 0.1466, 0.5483, 0.523], ["O", 0.989, 0.4902, 0.8637], ["Mg", 0.7216, 0.4523, 0.5625], ["O", 0.4981, 0.066, 0.0307], ["Al", 0.4392, 0.4197, 0.5169], ["Al", 0.3156, 0.267, 0.7677], ["Al", 0.2029, 0.3742, 0.5843], ["Al", 0.4902, 0.9814, 0.4885], ["O", 0.3909, 0.0278, 0.243], ["O", 0.4863, 0.8296, 0.4383], ["O", 0.0859, 0.2581, 0.0708], ["Al", 0.1154, 0.6951, 0.5531], ["Al", 0.1303, 0.9233, 0.1075], ["O", 0.8828, 0.879, 0.5619], ["Al", 0.8728, 0.9946, 0.0525], ["O", 0.6648, 0.7155, 0.8623], ["O", 0.7315, 0.2853, 0.5109], ["Al", 0.7896, 0.7741, 0.9247], ["O", 0.2974, 0.3947, 0.457], ["O", 0.2331, 0.443, 0.9877], ["O", 0.1264, 0.023, 0.2218], ["Al", 0.7084, 0.2901, 0.9188], ["Mg", 0.9736, 0.0982, 0.2551], ["O", 0.9166, 0.4143, 0.1373], ["Al", 0.8622, 0.2494, 0.5971], ["O", 0.5404, 0.4103, 0.4029], ["O", 0.9825, 0.6641, 0.6194], ["Mg", 0.6259, 0.1734, 0.6184], ["O", 0.6573, 0.4806, 0.1855], ["O", 0.6387, 0.9883, 0.1941], ["Mg", 0.4192, 0.9195, 0.1096], ["O", 0.6164, 0.497, 0.6914], ["Al", 0.2098, 0.2917, 0.0015], ["Mg", 0.1544, 0.513, 0.8436], ["Mg", 0.8372, 0.1225, 0.8013], ["O", 0.2831, 0.6716, 0.0786], ["Al", 0.465, 0.0048, 0.7597], ["O", 0.9553, 0.2396, 0.7286], ["O", 0.4952, 0.7106, 0.732], ["Al", 0.2545, 0.0241, 0.3207], ["Al", 0.5444, 0.5071, 0.2866], ["O", 0.1409, 0.8282, 0.8305], ["O", 0.2163, 0.4042, 0.7307], ["O", 0.2928, 0.6248, 0.8219], ["Al", 0.9907, 0.4104, 0.2759], ["O", 0.3648, 0.8897, 0.7886], ["O", 0.7832, 0.1037, 0.6358], ["O", 0.5026, 0.5592, 0.0055], ["O", 0.0632, 0.7668, 0.4278], ["O", 0.1803, 0.0087, 0.6616], ["Al", 0.5494, 0.3677, 0.7345]]}, "structure_after_r2scan": {"lattice_angstrom": [[11.465, 0.003, -0.283], [0.003, 11.411, -0.149], [-0.283, -0.149, 11.704]], "sites_fractional": [["O", 0.8738, 0.2958, 0.9212], ["O", 0.0053, 0.9213, 0.0098], ["Al", 0.7596, 0.9458, 0.2813], ["O", 0.4128, 0.5377, 0.2114], ["O", 0.0802, 0.7835, 0.1724], ["Al", 0.053, 0.2228, 0.4393], ["O", 0.2685, 0.6596, 0.3544], ["O", 0.0681, 0.3459, 0.5248], ["O", 0.3947, 0.5473, 0.5852], ["Al", 0.6005, 0.7677, 0.3451], ["O", 0.26, 0.867, 0.3078], ["Al", 0.9468, 0.2716, 0.0597], ["O", 0.7374, 0.6774, 0.6322], ["Al", 0.2206, 0.516, 0.3956], ["O", 0.5737, 0.9359, 0.8411], ["Al", 0.9249, 0.3776, 0.7951], ["O", 0.8848, 0.686, 0.271], ["Al", 0.2242, 0.8778, 0.7213], ["Al", 0.6174, 0.4579, 0.0473], ["O", 0.4777, 0.7628, 0.2278], ["Al", 0.5198, 0.7928, 0.8642], ["Al", 0.2409, 0.0887, 0.5526], ["Al", 0.1497, 0.7611, 0.3073], ["Al", 0.3502, 0.6475, 0.6868], ["O", 0.1353, 0.4797, 0.2699], ["O", 0.0001, 0.2589, 0.305], ["Al", 0.4975, 0.2108, 0.0832], ["Mg", 0.38, 0.4972, 0.9107], ["O", 0.8919, 0.1346, 0.1076], ["Mg", 0.977, 0.494, 0.5346], ["Al", 0.5312, 0.0783, 0.277], ["O", 0.5876, 0.306, 0.0124], ["O", 0.6289, 0.6203, 0.3565], ["O", 0.8731, 0.4201, 0.6509], ["O", 0.556, 0.2174, 0.2266], ["O", 0.8683, 0.9098, 0.1809], ["O", 0.8677, 0.6931, 0.028], ["O", 0.5282, 0.0208, 0.629], ["Al", 0.8609, 0.0284, 0.5226], ["Al", 0.6281, 0.647, 0.7243], ["O", 0.3482, 0.2226, 0.052], ["Mg", 0.8842, 0.5154, 0.9989], ["Mg", 0.2451, 0.5194, 0.1411], ["O", 0.9022, 0.4743, 0.379], ["Al", 0.8633, 0.7623, 0.6572], ["Al", 0.6368, 0.0165, 0.9558], ["O", 0.2075, 0.2046, 0.8645], ["O", 0.5688, 0.0964, 0.4249], ["O", 0.7335, 0.8321, 0.3713], ["O", 0.4048, 0.1334, 0.804], ["O", 0.7572, 0.9147, 0.9824], ["O", 0.3392, 0.0121, 0.4713], ["O", 0.7279, 0.455, 0.9514], ["Al", 0.0053, 0.8928, 0.8582], ["Mg", 0.894, 0.774, 0.4206], ["O", 0.4283, 0.3684, 0.8157], ["O", 0.8478, 0.0376, 0.3689], ["O", 0.4991, 0.3068, 0.5992], ["O", 0.7256, 0.13, 0.9239], ["Mg", 0.2775, 0.7739, 0.9397], ["O", 0.6702, 0.2779, 0.7681], ["Mg", 0.7825, 0.5547, 0.2864], ["O", 0.264, 0.9333, 0.0335], ["Al", 0.3749, 0.7731, 0.3399], ["Al", 0.4332, 0.6594, 0.1033], ["Mg", 0.6238, 0.2723, 0.3806], ["O", 0.9706, 0.0284, 0.812], ["Mg", 0.0856, 0.1329, 0.7542], ["Mg", 0.3273, 0.0785, 0.946], ["O", 0.8862, 0.7979, 0.8085], ["Al", 0.9246, 0.7622, 0.1562], ["O", 0.1649, 0.12, 0.4206], ["O", 0.96, 0.1496, 0.5267], ["O", 0.4595, 0.7865, 0.9988], ["O", 0.2382, 0.7524, 0.6279], ["O", 0.2605, 0.2237, 0.6241], ["O", 0.143, 0.5536, 0.5169], ["O", 0.991, 0.4943, 0.8695], ["Mg", 0.7227, 0.4651, 0.5797], ["O", 0.5107, 0.0588, 0.0305], ["Al", 0.4365, 0.4185, 0.5147], ["Al", 0.3154, 0.2642, 0.7702], ["Al", 0.2062, 0.3717, 0.586], ["Al", 0.487, 0.984, 0.4903], ["O", 0.388, 0.0351, 0.2471], ["O", 0.4909, 0.8343, 0.4327], ["O", 0.0934, 0.2555, 0.0653], ["Al", 0.1112, 0.6998, 0.5485], ["Al", 0.1345, 0.9205, 0.1077], ["O", 0.8784, 0.8822, 0.5645], ["Al", 0.875, 0.9937, 0.0525], ["O", 0.6611, 0.7144, 0.8631], ["O", 0.7329, 0.2988, 0.5125], ["Al", 0.7904, 0.7726, 0.922], ["O", 0.2912, 0.3912, 0.4575], ["O", 0.2399, 0.4376, 0.9863], ["O", 0.1258, 0.0234, 0.2193], ["Al", 0.711, 0.2909, 0.9183], ["Mg", 0.9738, 0.0956, 0.2546], ["O", 0.9219, 0.4113, 0.1337], ["Al", 0.8623, 0.2544, 0.5973], ["O", 0.5317, 0.415, 0.4021], ["O", 0.9716, 0.6713, 0.5984], ["Mg", 0.6211, 0.174, 0.605], ["O", 0.6555, 0.4706, 0.1939], ["O", 0.6217, 0.9708, 0.22], ["Mg", 0.4328, 0.9203, 0.1165], ["O", 0.6138, 0.4986, 0.6989], ["Al", 0.2166, 0.2855, 0.9996], ["Mg", 0.1561, 0.5113, 0.8474], ["Mg", 0.8347, 0.126, 0.7945], ["O", 0.2813, 0.6695, 0.0732], ["Al", 0.463, 0.0044, 0.7566], ["O", 0.9531, 0.2411, 0.73], ["O", 0.4876, 0.7139, 0.7317], ["Al", 0.2532, 0.0258, 0.3207], ["Al", 0.5424, 0.5077, 0.2871], ["O", 0.1379, 0.8305, 0.83], ["O", 0.2133, 0.4035, 0.7316], ["O", 0.2939, 0.6236, 0.824], ["Al", 0.9921, 0.4101, 0.2735], ["O", 0.3596, 0.8963, 0.7955], ["O", 0.7806, 0.1087, 0.6269], ["O", 0.5058, 0.5565, 0.012], ["O", 0.0686, 0.778, 0.4261], ["O", 0.1767, 0.0076, 0.6585], ["Al", 0.5493, 0.3669, 0.7334]]}, "run_times": ["r²SCAN and HSE06 on the channel in our DFT code, 2 runs (3 to 12 atoms): 24 to 45 s each on 16 vCPUs (AMD EPYC, Intel Xeon).", "melt and quench of the film with PET-MAD, 16 runs (160 atoms): 1,743 to 3,403 s each on 4 vCPUs (AMD EPYC, Intel Xeon).", "relaxation of the sheet on the film with PET-MAD and D3, 16 runs (196 atoms): 512 to 1,258 s each on 4 vCPUs (AMD EPYC).", "r²SCAN+rVV10 relaxation of the stack in our DFT code, 16 runs (196 atoms): 67 to 188 s each on 16 vCPUs (AMD EPYC, Intel Xeon).", "melt, quench and vibrations of the glass with PET-MAD, on its energy's gradient, 6 runs (127 atoms): 3,859 to 5,765 s each on 4 vCPUs (AMD EPYC).", "r²SCAN relaxation of the glass in our DFT code, 6 runs (127 atoms): 131 to 364 s each on 16 vCPUs (AMD EPYC, Intel Xeon).", "levels of the glass in our DFT code, once with HSE06 and twice with dielectric-dependent PBE0, 6 runs (127 atoms): 166 to 451 s each on 16 vCPUs (AMD EPYC, Intel Xeon)."]}